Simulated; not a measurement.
{"formula": "MnIn2O5", "space_group": "Pnma", "property": "relaxed structure and formation energy", "method": {"name": "r²SCAN+U (U = 1.7 eV on Mn)", "program": "dft", "known_error": "On oxides and halides with a U in our tests, it missed measured formation enthalpies by 0.03 eV per atom and volumes by 1% on average. Its competing phases and elements may have used any of our builds. Put on one zero, their energies agreed within 0.13 meV per atom in nine of ten, but about one magnetic run in fifty ended in another state."}, "notes": ["A learned potential took the relaxation's first steps, and DFT finished it. No distortion of lower symmetry was looked for, except any that an order of spins or orbitals brings, so the crystal may be unstable against one.", "The hull is built from a list of measured and predicted phases of these elements, in the same method. Most of those were relaxed by a learned potential and then loosely by DFT, which in a few left the potential's cell as it was.", "The energies of the metals with a U, and of O₂, F₂ and Cl₂, each have a shift that is fitted to measured formation enthalpies.", "A label such as In1 counts that element's sites, in the structure's order.", "The formation energy is relative to Mn's fitted energy, tetragonal In and O₂'s fitted energy.", "Our list of phases has no other structure of this formula, so none was compared.", "In our tests on oxides, the gap in r²SCAN with a U missed measured ones by 0.5 eV on average, and was about as often too wide as too narrow.", "r²SCAN+U can choose the wrong magnetic order, or give one to a crystal that really has none."], "structure": {"cell": {"a": 7.084, "b": 3.539, "c": 14.528}, "sites": [["Mn", "4c", 0.0968, 0.25, 0.0712], ["In", "4c", 0.0991, 0.25, 0.4165], ["In", "4c", 0.177, 0.25, 0.7562], ["O", "4c", 0.238, 0.25, 0.1757], ["O", "4c", 0.3379, 0.25, 0.0043], ["O", "4c", 0.3751, 0.25, 0.3509], ["O", "4c", 0.432, 0.25, 0.5452], ["O", "4c", 0.4383, 0.25, 0.8264]], "relaxed_in": "r²SCAN+U (U = 1.7 eV on Mn)", "before_relaxation": {"source": "a calculated one from the Alexandria database", "space_group": "Pnma", "cell": {"a": 7.18, "b": 3.591, "c": 14.791}, "sites": [["Mn", "4c", 0.0985, 0.25, 0.0714], ["In", "4c", 0.1, 0.25, 0.4163], ["In", "4c", 0.1757, 0.25, 0.7556], ["O", "4c", 0.2431, 0.25, 0.1755], ["O", "4c", 0.3399, 0.25, 0.0037], ["O", "4c", 0.3768, 0.25, 0.3503], ["O", "4c", 0.4275, 0.25, 0.5436], ["O", "4c", 0.4356, 0.25, 0.826]]}}, "values": {"formation_energy_eV_per_atom": -1.882, "energy_above_hull_meV_per_atom": 36, "band_gap_eV": 1.59, "gap_is_direct": true, "least_direct_gap_eV": 1.59, "density_g_per_cm3": 6.65, "volume_Å3_per_atom": 11.38, "magnetic_order": "antiferromagnetic", "kind_of_order_is_decided_in_this_method": true, "net_moment_μB_per_formula_unit": 0.0, "dimensions_of_bonding": 3, "is_polar": false, "nearest_neighbours_Å": {"Mn–O": 1.82, "In–O": 2.07}, "neighbours": {"Mn": "6 O at 1.82 to 2.06 Å [MnO₆ octahedron, uneven bonds, angles 76 to 104°]", "In1 and In2": "6 O at 2.07 to 2.27 Å [InO₆ octahedron, angles 74 to 107°; more O from 2.89 Å]", "O1": "1 Mn at 1.82 Å and 2 In at 2.21 Å", "O2 and O3": "1 Mn at 1.94 to 1.97 Å and 3 In at 2.18 to 2.27 Å", "O4": "3 Mn (2 at 1.82 and 1 at 2.06 Å, the nearest two 153° apart)", "O5": "4 In (1 at 2.07, 1 at 2.11 and 2 at 2.22 Å)"}, "shortest_distances_of_other_pairs_Å": {"Mn–Mn": 3.05, "In–In": 3.32, "Mn–In": 3.53}, "lowest_mixture_of_other_formulas": [{"formula": "Mn2In2O7", "space_group": "Fd-3m", "share_of_atoms": 0.688, "formation_energy_eV_per_atom": -1.908, "structure_is_from": "the Materials Project"}, {"formula": "In2O3", "space_group": "Ia-3", "share_of_atoms": 0.312, "formation_energy_eV_per_atom": -1.94, "structure_is_from": "the Materials Project"}], "energy_above_that_mixture_meV_per_atom": 36}, "notes_on_the_results": {"notes": ["Through its 6 O, Mn shares edges with 2 Mn, and corners with 2 Mn (Mn–O–Mn 153°) and 8 In. Through its 6 O, In1 shares edges with 6 In, and corners with 4 Mn and 2 In (In–O–In 116°). Through its 6 O, In2 shares edges with 4 In, and corners with 4 Mn and 4 In (In–O–In 116°).", "Occupations of the d shells' natural orbitals, out of 1 for each spin, with U = 1.7 eV on Mn: Mn, majority 0.99 × 2, 0.98, 0.49, 0.48 and minority 0.32, 0.30, 0.14, 0.13, 0.12.", "The band gap is direct, at Γ."]}, "run_times": {"relaxation_and_ground_state": ["The learned potential PET-OMat, first guess at the structure, which DFT may not use (32 atoms): 12 s on 4 vCPUs (AMD EPYC).", "r²SCAN+U single point, 5 runs (32 atoms, spin-polarised): from 26 s (32 k-points, light settings) to 42 s (30 k-points) on 4 vCPUs (AMD EPYC), summing to 2.7 min.", "r²SCAN+U single point, 10 runs (spin-polarised): from 10 s (32 atoms, 30 k-points, light settings) to 36 s (32 atoms, 112 k-points) on 16 vCPUs (AMD EPYC), summing to 3.4 min.", "r²SCAN+U relaxation, 3 runs (32 atoms, 30 k-points, spin-polarised): from 25 s (6 steps) to 34 s (5 steps) on 16 vCPUs (AMD EPYC), summing to 91 s.", "r²SCAN+U single point (32 atoms, 30 k-points, light settings): 25 s on 4 vCPUs (AMD EPYC).", "r²SCAN+U single point with band energies, 2 runs (32 atoms, 112 k-points, spin-polarised): 44 s (bands at 4 k-points) and 50 s (bands at 38 k-points) on 16 vCPUs (AMD EPYC).", "Together these used 1.9 vCPU-hours."]}}